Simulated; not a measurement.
{"material": "amorphous SiO₂/largely crystalline HfO₂ with an oxide layer of 75% Ba and 25% B", "family": "dipole layers between amorphous silica and largely crystalline hafnia", "design": {"dopant": "B", "codopant": "Ba", "share": 75}, "added_cations_1e14_per_cm2": {"B": 1.81, "Ba": 5.44}, "method": "Learned potentials made this structure. NEP89 quenched the two films, and PET-MAD relaxed them, and then, with every mass set to 25 u, melted the middle of the stack at 5000 K, held it at 3200 K for 4.5 ps, cooled it to 1400 K in 9 ps and then to 100 K, and relaxed it. r²SCAN at 500 eV (PAW, Γ point, dipole correction) then relaxed it for up to 12 steps, towards 0.12 eV/Å. Atoms tagged 0 stayed where the potentials put them, and those tagged 2 moved as one body. The undoped stacks' and crystalline oxides' values were calculated beforehand in the DFT code, with the same PAW files. A threshold shift is the vacuum step of a blank, which is the same stack with a layer of HfO₂, less this stack's.", "check_against_measurements": "This method missed its check: for six elements, differences between mean shifts were 0.32 V off, where 0.25 was allowed and predicting no change gives 0.44. That supports a large change's direction, and not its size. The other quantities are unchecked. No measured shift was compared for B. No measured shift was compared for Ba.", "limits": "There is no silicon channel, gate metal or fixed charge, and the layer was put at the interface by hand. The potentials have no explicit long-range electrostatics. PET-MAD's energies favour large dipoles more than r²SCAN's do, so it probably exaggerates differences between layers. The slab's free faces can set its gap. The melt's height is fixed by an assumed volume for each oxide, which the added thickness mostly repeats.", "note": "This is one small glass. Its step scatters from glass to glass by 0.6 to 1.2 V, depending on the layer, so only the mean of many is a prediction. A state's shares are as the DFT code divides it among the atoms, and another division would give other shares.", "zero_of_the_shifts": "The blank only adds HfO₂ to HfO₂, which should shift nothing, yet its vacuum step lies 0.26 ± 0.05 V from that of the stack with no layer, for an unknown cause. So the zero of these shifts is unsure by about that much, and those from the blank were mostly more negative than the measured ones.", "threshold_shift_of_all_cells_V": {"mean": -1.201, "standard_error": 0.093, "cells": 127, "mean_from_the_stack_with_no_layer": -0.94}, "r2SCAN": {"vacuum_step_hafnia_less_silica_eV": -0.311, "slab_gap_eV": 4.399, "highest_filled_state_shares": {"O": 0.93, "Si": 0.01, "Hf": 0.01, "Ba": 0.02, "B": 0.02}, "lowest_empty_state_shares": {"O": 0.41, "Si": 0.0, "Hf": 0.59, "Ba": 0.0, "B": 0.0}, "threshold_shift_V": -1.466, "largest_force_left_eV_per_angstrom": 0.091, "dopants": {"B": {"effective_coordination_number": 2.94, "oxygen_bond_angstrom": 1.374, "share_of_its_oxygens_on_Si": 0.33, "share_of_its_oxygens_on_Hf": 0.5}, "Ba": {"effective_coordination_number": 5.03, "oxygen_bond_angstrom": 2.68, "share_of_its_oxygens_on_Si": 0.52, "share_of_its_oxygens_on_Hf": 0.56}}, "Si_O_Si_bridges": 40, "oxygens_on_one_Si": 16, "O_O_bonds": 0}, "structure_from_the_learned_potentials": {"cell_angstrom": [10.5, 10.5, 30.0], "elements": "O O Si O Si Si Si O O O O Si O O O O O O O Si O Si O Si O Si Si O O Si O Si O O O O O Si O O Si O Si Si O O Si O O O O Si Si O O O Si O Si O O O O O O O O Si O Si Si O O O O O Hf O O Hf Hf Hf O O Hf O O O O O Hf O O Hf Hf Hf Hf O O O O O Hf O Hf O O O Hf O O O O O O O Hf Hf Hf Hf Hf O Hf Hf O O O O O O Hf O O Hf O O O Hf O O Hf O O O O O O Ba O Ba O O O Ba Ba O B B O Ba Ba", "tags": "10101110010010010110101010010010010000111011101000000100111001110110001011212111111121122221121212111121122121122222111111212111111121111221111111111111111111111", "positions_angstrom": [[3.631, 1.267, 10.036], [4.858, 1.587, 7.721], [4.982, 6.884, 9.634], [4.294, 5.002, 6.8], [0.847, 3.701, 11.288], [3.459, 1.128, 14.688], [5.533, 9.391, 14.496], [9.667, 4.363, 6.204], [8.791, 8.791, 8.347], [1.432, 2.226, 11.585], [9.619, 6.216, 7.867], [8.195, 3.984, 6.825], [4.257, 5.86, 10.634], [8.882, 0.385, 5.253], [7.023, 5.058, 6.469], [10.19, 3.591, 10.153], [2.601, 3.229, 5.988], [1.256, 7.73, 18.007], [7.709, 2.566, 10.616], [2.325, 1.642, 6.089], [9.6, 6.348, 12.701], [7.65, 1.052, 6.098], [7.727, 2.969, 16.014], [9.894, 7.629, 8.604], [1.824, 1.301, 14.544], [5.708, 5.776, 7.056], [1.197, 8.036, 6.328], [0.071, 3.924, 12.721], [0.794, 8.129, 7.925], [0.125, 5.529, 6.774], [5.572, 8.176, 10.456], [8.999, 10.402, 8.353], [2.305, 1.253, 7.692], [4.047, 10.092, 14.402], [0.942, 1.291, 5.346], [7.701, 0.554, 7.65], [5.988, 5.991, 8.644], [3.509, 1.893, 8.599], [8.955, 1.113, 12.368], [7.825, 7.842, 11.555], [2.916, 5.94, 11.678], [0.524, 9.231, 5.475], [6.622, 8.935, 11.48], [0.667, 9.193, 17.682], [8.662, 4.506, 14.45], [8.339, 3.732, 8.422], [10.024, 5.103, 13.723], [3.242, 3.494, 8.608], [4.696, 9.592, 7.165], [5.389, 7.23, 6.395], [7.774, 2.646, 6.046], [4.857, 0.524, 6.463], [4.173, 8.086, 7.072], [8.238, 5.272, 10.684], [3.883, 7.493, 8.566], [3.593, 0.827, 5.48], [8.604, 3.817, 9.999], [3.349, 7.502, 15.964], [8.895, 6.667, 11.281], [1.544, 5.079, 7.434], [6.196, 0.616, 5.565], [7.041, 10.394, 10.862], [1.838, 4.902, 10.898], [9.964, 7.307, 10.195], [0.556, 6.672, 5.707], [9.29, 0.51, 9.81], [2.398, 7.44, 11.775], [10.387, 0.167, 5.833], [2.803, 8.039, 6.212], [2.924, 4.26, 7.203], [8.236, 1.015, 10.979], [10.269, 0.291, 7.443], [5.106, 2.691, 21.518], [8.512, 1.07, 21.962], [6.122, 4.473, 22.924], [5.724, 1.335, 18.336], [1.847, 6.219, 23.9], [5.044, 6.138, 21.227], [3.683, 1.455, 16.254], [1.407, 6.5, 19.958], [6.718, 10.02, 17.651], [3.759, 1.017, 18.18], [5.198, 7.052, 18.232], [8.477, 8.002, 21.958], [9.532, 0.97, 23.678], [8.305, 4.445, 18.162], [8.219, 0.965, 18.033], [6.12, 0.972, 22.931], [8.318, 2.72, 24.025], [3.176, 7.971, 23.862], [7.01, 6.225, 22.305], [2.085, 10.029, 18.193], [0.44, 8.148, 20.718], [1.847, 9.716, 23.904], [4.061, 7.965, 21.985], [7.01, 2.722, 22.306], [1.631, 2.801, 20.137], [8.316, 6.215, 24.021], [10.122, 2.748, 19.307], [0.746, 4.634, 20.498], [0.254, 9.581, 16.224], [2.863, 5.986, 18.527], [9.534, 4.471, 23.665], [3.18, 0.896, 20.197], [4.675, 5.39, 19.159], [3.172, 0.968, 23.851], [0.095, 2.713, 22.962], [7.792, 8.386, 18.091], [7.01, 9.722, 22.309], [8.53, 4.426, 21.917], [2.579, 6.281, 21.98], [8.315, 9.716, 24.031], [0.094, 6.218, 22.965], [0.094, 9.716, 22.974], [6.119, 7.972, 22.932], [0.807, 4.466, 24.738], [4.096, 4.39, 22.077], [4.146, 0.958, 22.041], [7.123, 2.837, 17.97], [9.178, 4.566, 19.914], [3.459, 7.984, 17.958], [7.645, 2.678, 20.15], [9.532, 7.971, 23.674], [8.797, 7.966, 19.86], [3.174, 4.472, 23.85], [3.051, 8.13, 20.083], [9.948, 6.354, 19.242], [2.621, 9.688, 22.076], [10.186, 9.735, 18.908], [4.69, 9.627, 17.889], [0.333, 1.388, 13.11], [5.076, 9.697, 21.477], [0.806, 0.971, 24.747], [9.048, 1.042, 19.965], [2.276, 2.495, 18.302], [9.63, 2.323, 14.688], [4.908, 5.699, 15.658], [1.846, 2.718, 23.898], [0.806, 7.965, 24.746], [0.559, 0.97, 20.696], [1.564, 9.794, 20.311], [3.381, 4.184, 20.215], [5.559, 4.085, 18.037], [2.604, 2.694, 22.065], [6.093, 9.314, 12.954], [0.796, 10.098, 12.62], [5.454, 7.814, 14.88], [4.623, 3.099, 11.606], [7.628, 6.276, 20.339], [7.282, 6.144, 16.536], [4.181, 2.226, 13.794], [7.755, 9.832, 20.328], [0.603, 5.611, 14.747], [2.932, 4.288, 15.319], [2.043, 9.711, 10.518], [3.38, 5.131, 12.966], [8.638, 3.2, 15.032], [4.541, 6.959, 15.489], [6.489, 10.026, 15.651], [0.215, 1.672, 16.832], [1.37, 8.147, 14.214]]}, "structure_after_r2SCAN": {"cell_angstrom": [10.5, 10.5, 30.0], "elements": "O O Si O Si Si Si O O O O Si O O O O O O O Si O Si O Si O Si Si O O Si O Si O O O O O Si O O Si O Si Si O O Si O O O O Si Si O O O Si O Si O O O O O O O O Si O Si Si O O O O O Hf O O Hf Hf Hf O O Hf O O O O O Hf O O Hf Hf Hf Hf O O O O O Hf O Hf O O O Hf O O O O O O O Hf Hf Hf Hf Hf O Hf Hf O O O O O O Hf O O Hf O O O Hf O O Hf O O O O O O Ba O Ba O O O Ba Ba O B B O Ba Ba", "tags": "10101110010010010110101010010010010000111011101000000100111001110110001011212111111121122221121212111121122121122222111111212111111121111221111111111111111111111", "positions_angstrom": [[3.658, 1.265, 10.031], [4.858, 1.587, 7.721], [4.978, 6.856, 9.633], [4.294, 5.002, 6.8], [0.887, 3.59, 11.246], [3.54, 0.908, 14.652], [5.585, 9.152, 14.442], [9.667, 4.363, 6.204], [8.791, 8.791, 8.347], [1.437, 2.097, 11.517], [9.619, 6.216, 7.867], [8.195, 3.984, 6.825], [4.295, 5.782, 10.606], [8.882, 0.385, 5.253], [7.023, 5.058, 6.469], [10.22, 3.533, 10.115], [2.601, 3.229, 5.988], [1.398, 7.304, 17.886], [7.747, 2.52, 10.62], [2.325, 1.642, 6.089], [9.612, 6.23, 12.695], [7.65, 1.052, 6.098], [7.779, 2.649, 15.878], [9.894, 7.629, 8.604], [1.909, 1.085, 14.489], [5.708, 5.776, 7.056], [1.197, 8.036, 6.328], [0.128, 3.824, 12.676], [0.794, 8.129, 7.925], [0.125, 5.529, 6.774], [5.588, 8.136, 10.45], [8.999, 10.402, 8.353], [2.305, 1.253, 7.692], [4.095, 9.856, 14.365], [0.942, 1.291, 5.346], [7.701, 0.554, 7.65], [5.988, 5.991, 8.644], [3.509, 1.893, 8.599], [8.996, 1.034, 12.359], [7.852, 7.77, 11.546], [2.946, 5.826, 11.635], [0.524, 9.231, 5.475], [6.671, 8.877, 11.45], [0.807, 8.777, 17.604], [8.722, 4.279, 14.398], [8.339, 3.732, 8.422], [10.056, 4.967, 13.697], [3.242, 3.494, 8.608], [4.696, 9.592, 7.165], [5.389, 7.23, 6.395], [7.774, 2.646, 6.046], [4.857, 0.524, 6.463], [4.173, 8.086, 7.072], [8.264, 5.219, 10.667], [3.883, 7.493, 8.566], [3.593, 0.827, 5.48], [8.636, 3.769, 9.992], [3.496, 7.1, 15.84], [8.927, 6.602, 11.277], [1.544, 5.079, 7.434], [6.196, 0.616, 5.565], [7.097, 10.327, 10.814], [1.885, 4.784, 10.856], [9.977, 7.276, 10.188], [0.556, 6.672, 5.707], [9.329, 0.509, 9.796], [2.436, 7.331, 11.69], [10.387, 0.167, 5.833], [2.803, 8.039, 6.212], [2.924, 4.26, 7.203], [8.272, 0.966, 10.974], [10.269, 0.291, 7.443], [5.272, 2.216, 21.429], [8.67, 0.593, 21.867], [6.287, 3.999, 22.83], [5.861, 0.915, 18.282], [2.012, 5.746, 23.806], [5.216, 5.676, 21.137], [3.794, 1.168, 16.22], [1.563, 6.041, 19.855], [6.856, 9.593, 17.632], [3.9, 0.592, 18.111], [5.334, 6.622, 18.133], [8.635, 7.537, 21.854], [9.697, 0.497, 23.584], [8.53, 3.943, 18.044], [8.366, 0.545, 17.931], [6.285, 0.499, 22.837], [8.483, 2.247, 23.931], [3.342, 7.497, 23.768], [7.175, 5.751, 22.211], [2.229, 9.596, 18.104], [0.604, 7.684, 20.631], [2.012, 9.243, 23.81], [4.222, 7.497, 21.9], [7.176, 2.248, 22.212], [1.778, 2.336, 20.089], [8.481, 5.741, 23.927], [10.286, 2.276, 19.272], [0.897, 4.184, 20.412], [0.374, 9.214, 16.163], [3.009, 5.533, 18.395], [9.699, 3.997, 23.571], [3.34, 0.437, 20.115], [4.813, 4.973, 19.089], [3.338, 0.495, 23.757], [0.261, 2.239, 22.868], [7.94, 7.948, 18.002], [7.176, 9.249, 22.215], [8.691, 3.961, 21.826], [2.747, 5.816, 21.886], [8.481, 9.243, 23.937], [0.26, 5.744, 22.871], [0.259, 9.243, 22.88], [6.285, 7.499, 22.838], [0.972, 3.992, 24.644], [4.267, 3.914, 21.992], [4.318, 0.482, 21.958], [7.26, 2.411, 17.868], [9.34, 4.11, 19.824], [3.596, 7.553, 17.846], [7.8, 2.231, 20.054], [9.697, 7.497, 23.58], [8.957, 7.503, 19.764], [3.34, 3.999, 23.756], [3.21, 7.659, 19.975], [10.107, 5.903, 19.142], [2.796, 9.212, 21.986], [10.327, 9.282, 18.839], [4.822, 9.205, 17.808], [0.411, 1.231, 13.062], [5.244, 9.223, 21.382], [0.972, 0.497, 24.653], [9.203, 0.584, 19.883], [2.387, 2.042, 18.257], [9.794, 2.15, 14.666], [5.109, 5.378, 15.424], [2.011, 2.244, 23.804], [0.971, 7.491, 24.652], [0.712, 0.485, 20.64], [1.729, 9.33, 20.234], [3.539, 3.738, 20.125], [5.739, 3.707, 17.965], [2.781, 2.226, 21.982], [6.161, 9.279, 12.914], [0.828, 9.944, 12.547], [5.496, 7.543, 14.624], [4.747, 3.041, 11.672], [7.788, 5.797, 20.232], [7.412, 5.732, 16.514], [4.253, 2.018, 13.769], [7.886, 9.376, 20.219], [0.624, 5.481, 14.73], [2.969, 4.127, 15.362], [2.104, 9.649, 10.475], [3.384, 5.035, 12.944], [8.737, 2.961, 14.969], [4.689, 6.628, 15.281], [6.56, 9.676, 15.632], [0.331, 1.291, 16.781], [1.502, 7.957, 14.13]]}, "run_times": ["melt and quench of 2 cells with the learned potential PET-MAD, 64 runs (161 atoms): 2,412 to 5,776 s each on 4 vCPUs (AMD EPYC, Intel Xeon).", "r²SCAN relaxation, 127 runs (161 atoms): 145 to 1,361 s each on 16 vCPUs (AMD EPYC, Intel Xeon).", "HSE06 single point, 4 runs (161 atoms): 415 to 1,049 s each on 16 vCPUs (AMD EPYC, Intel Xeon)."]}